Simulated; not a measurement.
{"formula": "LaMg9Ag2", "space_group": "I4_1/amd", "property": "plasma frequency and Fermi velocity", "method": {"name": "r²SCAN", "program": "The DFT code and BoltzTraP2 26.3.1", "known_error": "In our tests on 28 metals, its plasma frequencies missed the measured ones by 13% in the median and were mostly too high, most of all in the magnets Fe and FeSn, at 1.7 and 2.6 times the measured."}, "notes": ["BoltzTraP2 interpolated the bands from 714 irreducible k-points. The sums over the Fermi surface are at 300 K, without spin–orbit coupling. The plasma frequency is Drude's, unscreened. All electrons are taken to have one mean free path λ, which isn't calculated. Correlations that make electrons heavier are left out."], "values": {"plasma_frequency_eV": 3.15, "rms_fermi_velocity_1e5_m_per_s": 4.5, "resistivity_times_mean_free_path_1e-16_ohm_m2": 25.2, "lowest_plasma_frequency_eV": 2.82, "highest_plasma_frequency_eV": 3.31, "resistivity_times_mean_free_path_along_best_axis_1e-16_ohm_m2": 23.0, "resistivity_times_mean_free_path_along_worst_axis_1e-16_ohm_m2": 31.2}, "structure": {"origin_choice": 2, "cell": {"a": 11.956, "c": 7.618}, "sites": [["La", "4a", 0, 0.75, 0.125], ["Mg", "4b", 0, 0.25, 0.375], ["Mg", "32i", 0.1222, 0.0498, 0.1855], ["Ag", "8d", 0, 0, 0.5]], "relaxed_in": "r²SCAN", "starting_structure": "a calculated one from the Alexandria database"}, "ground_state": {"method": "r²SCAN", "program": "dft", "energy_above_hull_meV_per_atom": 0, "magnetic_order": "none"}, "notes_on_the_results": {"notes": ["The plasma frequency is 3.31 eV in the ab plane and 2.82 along c, with a root mean square of 3.15. On their own k-mesh, these sums have 0.43 states per eV and atom at the Fermi level.", "The resistivity times λ is 23.0 × 10⁻¹⁶ Ω m² in the ab plane and 31.2 along c, with a harmonic mean of 25.2."]}, "run_times": {"this_property": ["r²SCAN single point with band energies, 9 runs (24 atoms, 96 k-points): from 11 s (bands at 26 k-points) to 92 s (bands at 714 k-points) on 16 vCPUs, summing to 7.7 min.", "BoltzTraP2, band interpolation and Boltzmann transport, 5 runs (24 atoms, 10 bands): from 3 s (26 irreducible k-points) to 7 s (714 irreducible k-points) on 4 vCPUs (Intel Xeon), summing to 22 s.", "Together these used 2.1 vCPU-hours."]}}